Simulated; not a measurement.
{"formula": "GdAuIn", "space_group": "P-62m", "property": "relaxed structure and formation energy", "method": {"name": "r²SCAN", "program": "our DFT code", "known_error": "On alloys and other crystals with few anions or none in our tests, it missed measured formation enthalpies by 0.05 eV per atom and volumes by 1.5% on average. Its competing phases and elements may have used one too. Put on one zero, their energies agreed within 0.13 meV per atom in nine of ten, but about one magnetic run in fifty ended in another state."}, "notes": ["A learned potential took the relaxation's first steps, and DFT finished it. No distortion of lower symmetry was looked for, except any that an order of spins or orbitals brings, so the crystal may be unstable against one.", "The hull is built from a list of measured and predicted phases of these elements, in the same method. Most of those were relaxed by a learned potential and then loosely by DFT, which in a few left the potential's cell as it was.", "In our tests the cohesive energies of 22 transition metals missed by 0.4 eV per atom on average, and a compound carries its elements' errors in proportion.", "The states at the Fermi level are averaged over about 0.1 eV.", "A label such as Au1 counts that element's sites, in the structure's order.", "The formation energy is relative to ferromagnetic hcp Gd, fcc Au and tetragonal In.", "Our list of phases has no other structure of this formula, so none was compared.", "r²SCAN can choose the wrong magnetic order in a metal."], "caution": "Some of these results are doubtful; see the notes after them.", "values": {"formation_energy_eV_per_atom": -0.823, "energy_above_hull_meV_per_atom": 0, "cohesive_energy_eV_per_atom": 4.1, "band_gap_eV": 0.0, "states_at_fermi_level_per_eV_per_atom": 0.37, "unenhanced_sommerfeld_coefficient_mJ_per_K2_per_mol_of_atoms": 0.87, "density_g_per_cm3": 11.15, "volume_Å3_per_atom": 23.28, "magnetic_order": "antiferromagnetic", "net_moment_μB_per_formula_unit": 0.0, "formation_energy_with_spin_orbit_eV_per_atom": -0.85, "band_gap_with_spin_orbit_eV": 0.0, "states_at_fermi_level_with_spin_orbit_per_eV_per_atom": 0.36, "dimensions_of_bonding": 3, "is_polar": false, "nearest_neighbours_Å": {"Au–In": 2.84, "Gd–Au": 3.1}, "neighbours": {"Gd": "5 Au (4 at 3.10 and 1 at 3.15 Å) and 6 In (2 at 3.29 and 4 at 3.42 Å)", "Au1": "6 In at 2.84 Å and 3 Gd at 3.15 Å", "Au2": "3 In at 2.92 Å and 6 Gd at 3.10 Å", "In": "4 Au (2 at 2.84 and 2 at 2.92 Å), 6 Gd (2 at 3.29 and 4 at 3.42 Å) and 2 In at 3.44 Å"}, "lowest_mixture_of_other_formulas": [{"formula": "Gd2Au2In", "space_group": "P4/mbm", "share_of_atoms": 0.556, "formation_energy_eV_per_atom": -0.857, "structure_is_by_analogy": true}, {"formula": "GdIn3", "space_group": "Pm-3m", "share_of_atoms": 0.222, "formation_energy_eV_per_atom": -0.528, "structure_is_from": "the Materials Project"}, {"formula": "GdAu2In", "space_group": "Fm-3m", "share_of_atoms": 0.222, "formation_energy_eV_per_atom": -0.74, "structure_is_from": "the Materials Project"}], "energy_above_that_mixture_meV_per_atom": -65}, "measured": ["Measured at an unlisted temperature: a = 7.698 Å and c = 3.978 Å (Pöttgen et al., Journal of Solid State Chemistry 141, 352, 1998; COD 1522703). The relaxed volume is 2.6% larger. In the measured cell, the relaxed fractional coordinates put every atom within 0.02 Å of its measured place.", "The measured magnetic order is antiferromagnetic, by magnetisation and heat capacity, on a polycrystal, at low temperature (Hartmann et al., arXiv:cond-mat/0508528, 2005).", "The measured Néel temperature is about 13.5 K, by heat capacity, on a polycrystal (Hartmann et al., arXiv:cond-mat/0508528, 2005).", "A real order can be non-collinear, or repeat over a longer distance than any of the few arrangements that are calculated.", "Measured: volume 22.73 Å³/atom (diffraction)."], "structure": {"cell": {"a": 7.729, "c": 4.05}, "sites": [["Gd", "3f", 0.4074, 0, 0], ["Au", "1a", 0, 0, 0], ["Au", "2d", "1/3", "2/3", 0.5], ["In", "3g", 0.7427, 0, 0.5]], "relaxed_in": "r²SCAN", "before_relaxation": {"source": "a measured one from the Crystallography Open Database", "space_group": "P-62m", "cell": {"a": 7.698, "c": 3.978}, "sites": [["Gd", "3f", 0.4063, 0, 0], ["Au", "1a", 0, 0, 0], ["Au", "2d", "1/3", "2/3", 0.5], ["In", "3g", 0.7411, 0, 0.5]]}}, "notes_on_the_results": {"notes": ["The values with spin–orbit coupling rest on a further run, with no atom moved and the spins started along c. All the others leave it out. In our tests on six compounds, our DFT code and VASP differed by 0.01 eV per atom on average in the coupling's effect on the formation energy. The coupling's change in the states at the Fermi level is only rough, above all near a band's edge, since its tetrahedra aren't corrected for the bands' curvature.", "The relaxed crystal is itself among the listed phases, one from the Materials Project, and the Materials Project or the COD lists a sample in its space group.", "The magnetic order is undecided, since the lowest states are too close to rank with confidence."]}, "run_times": {"relaxation_and_ground_state": ["Our DFT code, r²SCAN single point, 6 runs (9 atoms, spin-polarised): from 18 s (54 k-points) to 1.7 min (576 k-points) on 4 vCPUs (AMD EPYC), summing to 6.7 min.", "Our DFT code, r²SCAN single point, 8 runs (18 atoms, spin-polarised): from 20 s (5×5×5 k-mesh, light settings) to 1.7 min (288 k-points) on 16 vCPUs, summing to 7.3 min.", "Our DFT code, r²SCAN relaxation, 4 runs (spin-polarised): from 14 s (9 atoms, 225 k-points, 4 steps) to 3.0 min (18 atoms, 288 k-points, 5 steps) on 16 vCPUs (AMD EPYC), summing to 4.8 min.", "Our DFT code, r²SCAN single point (18 atoms, 240 k-points, spin-polarised): 5.3 min on 16 vCPUs (AMD EPYC).", "Our DFT code, r²SCAN relaxation (18 atoms, 240 k-points, spin-polarised, 4 steps): 7.3 min on 32 vCPUs (AMD EPYC).", "Our DFT code, r²SCAN single point with band energies (18 atoms, 240 k-points, bands at 102 k-points, spin-polarised): 2.5 min on 16 vCPUs (AMD EPYC).", "Our DFT code, r²SCAN single point with density of states (18 atoms, 48 k-points, 384-point k-mesh for the density of states, spin-polarised): 59 s on 16 vCPUs (AMD EPYC).", "Our DFT code, r²SCAN+SOC single point with density of states (18 atoms, 48 k-points, 384-point k-mesh for the density of states): 17 min on 16 vCPUs (AMD EPYC).", "Together these used 14 vCPU-hours."]}}